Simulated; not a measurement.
{"formula": "NaPaOS2", "space_group": "Cmcm", "property": "electric field gradients and quadrupole couplings", "method": {"name": "r²SCAN", "program": "dft", "known_error": "In our tests on 74 crystals, 83 quadrupole couplings of various elements lay typically 10% from the measured ones, and within 25% four times in five, though small ones can be far off."}, "notes": ["The gradients are for atoms at rest. Vzz is the tensor's principal value of largest size. A coupling is the size of eQVzz/h, for the isotope's tabulated quadrupole moment Q (Stone, IAEA, INDC(NDS)-0833, 2021). The gradients are calculated with harder PAW data than usual, which can change the gradients at elements other than Pa by about a tenth.", "Spin–orbit coupling is left out, which can move the gradients at and beside Pa. In our tests it moved some heavy elements' by next to nothing, and Bi's in Bi₂Se₃ by over half.", "The remaining notes are on the crystal's structure and ground state.", "Few compounds of Pa have been made, so a missing competing phase is likelier than usual.", "The gap in r²SCAN is typically 20 to 30% too narrow, by our tests."], "values": {"sites": {"Na": {"Vzz_1e21_V_per_m2": 1.6, "asymmetry": 0.31, "isotope": "23Na", "quadrupole_coupling_size_MHz": 4.02, "highest_NQR_line_MHz": 2.04}, "Pa": {"Vzz_1e21_V_per_m2": -56.8, "asymmetry": 0.29, "Vzz_axis": "along a"}, "O": {"Vzz_1e21_V_per_m2": 1.27, "asymmetry": 0.36, "isotope": "17O", "quadrupole_coupling_size_MHz": 0.788, "highest_NQR_line_MHz": 0.231}, "S": {"Vzz_1e21_V_per_m2": 1.6, "asymmetry": 0.39, "isotope": "33S", "quadrupole_coupling_size_MHz": 2.69, "highest_NQR_line_MHz": 1.38}}}, "structure": {"cell": {"a": 3.663, "b": 13.19, "c": 8.266}, "sites": [["Na", "4a", 0, 0, 0], ["Pa", "4c", 0, 0.2692, 0.25], ["O", "4c", 0, 0.8535, 0.25], ["S", "8f", 0, 0.3498, 0.5636]], "relaxed_in": "r²SCAN", "starting_structure": "a calculated one from the Alexandria database"}, "ground_state": {"method": "r²SCAN", "program": "dft", "energy_above_hull_meV_per_atom": 28, "magnetic_order": "none"}, "run_times": {"this_property": ["r²SCAN single point with electric field gradients (10 atoms, 240 k-points, 800 eV cutoff): 87 s on 4 vCPUs (Intel Xeon)."]}}